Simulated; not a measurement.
{"formula": "RuIrSi2", "space_group": "Cm", "property": "orbital make-up of the electronic states", "method": {"name": "r²SCAN, with Löwdin's projections of the states", "program": "our DFT code", "known_error": "In our tests on 61 crystals, our DFT code and VASP agreed within 0.05 eV on a centre and 1 point on a share nine times in ten, but another choice of orbitals often changes a share by 10 to 60% of itself, and typically moves a centre by 0.1 eV, or by 0.3 for an early metal's d and 0.7 for a metal's p."}, "notes": ["Our DFT code projects the states on free atoms' orbitals, made orthogonal by Löwdin's method, and our own script averages over energy, so counts and shares are approximate.", "A shell's centre is the mean energy of the middle 80% of its filled states, over all its element's atoms, and its marks are the means around their 10% and 90% points. Its count includes its share of the bonds, so a formally empty shell has one too.", "Energies are from the Fermi level, and states are counted down to −12 eV, or −17 for Si 3p. A shell may have gaps between its marks, so its centre is a mean and needn't be a level. Weight in a distant band can pull a mark far out, and the centre too.", "Densities of states are of both spins, and are converged to about 5%, except beside narrow peaks and in dips. Those at the Fermi level are averaged over about 0.1 eV, so beside a steep edge they take in its tail.", "The rest of the states lies in shells that aren't named, such as most elements' outer s, or in no orbital, as between the atoms. Most metals' empty p shells aren't projected on, so their neighbours' counts and shares take in part of that weight.", "These states are calculated without spin–orbit coupling, which would split Ir 5d."], "values": {"filled_shells": {"Ru 4d": {"electrons_per_atom": 7.5, "centre_eV": -3.0, "lower_mark_eV": -6.5, "upper_mark_eV": -0.8}, "Ir 5d": {"electrons_per_atom": 8.1, "centre_eV": -3.96, "lower_mark_eV": -7.3, "upper_mark_eV": -1.2}, "Si 3p": {"electrons_per_atom": 2.6, "centre_eV": -5.24, "lower_mark_eV": -9.7, "upper_mark_eV": -1.6}}, "states_at_the_fermi_level_per_eV_per_atom": 0.3, "mean_states_per_eV_per_atom_in_ranges_from_the_fermi_level": {"−1.5 to 0 eV": 0.62, "−0.3 to 0 eV": 0.39, "0 to 0.3 eV": 0.25, "0 to 1.5 eV": 0.24}, "shares_at_the_fermi_level_percent": {"Ru 4d": 40, "Ir 5d": 29, "Si 3p": 18, "the rest": 14}, "states_at_the_fermi_level_per_eV_per_atom_of_its_element": {"Ru 4d": 0.48, "Ir 5d": 0.34, "Si 3p": 0.11}}, "structure": {"cell": {"a": 8.669, "b": 2.887, "c": 4.264, "beta": 104.18}, "sites": [["Ru", "2a", 0, 0, 0], ["Ir", "2a", 0.2282, 0, 0.5963], ["Si", "2a", 0.4869, 0, 0.4719], ["Si", "2a", 0.7368, 0, 0.109]], "relaxed_in": "r²SCAN", "starting_structure": "a calculated one from the Alexandria database"}, "ground_state": {"method": "r²SCAN", "program": "our DFT code", "energy_above_hull_meV_per_atom": 100, "magnetic_order": "none"}, "notes_on_the_results": {"notes": ["Within 1.5 eV of the Fermi level the density of states, per eV and atom and averaged over about 0.1 eV, is highest (0.80) at the lower end of that range. Within 1.5 eV of the Fermi level it is lowest (0.15) at +1.00 eV."]}, "run_times": {"this_property": ["Our DFT code, r²SCAN single point with density of states (4 atoms, 1,521 k-points, 9,216-point k-mesh for the density of states): 64 s on 16 vCPUs (Intel Xeon)."]}}